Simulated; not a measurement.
{"formula": "Pd8AsTe2", "space_group": "C2/m", "property": "optical response and colour of a metal", "method": {"name": "r²SCAN", "program": "dft", "known_error": "In our tests on 21 metals, its reflectance near 633 nm missed the measured one by 4 percentage points in the median, but by 19 to 28 in copper, TiN and AuAl₂, and in an earlier test by 38 in VN."}, "notes": ["The spectrum is that of independent particles, without local fields or spin–orbit coupling. The free electrons' damping isn't calculated, but taken as 0.1 eV. The transitions between bands are smeared by 0.1 eV, and their lifetimes, which would smooth peaks and dips, are left out.", "A reflectance is a flat surface's at normal incidence, and the colour is that of its mirror reflection in daylight. They and ε are means over polarisations. The film is free-standing and has that mean ε, and the sunlight is AM1.5G. The sphere is far smaller than the wavelength, and a value for a range is a mean over photon energy.", "The lowest plasmon is taken as the first energy at which ε₁ rises through zero with an ε₂ under 2, or under 5 if that zero is sharp. The strongest peak of energy loss can lie far higher. Over 8 eV ε₁ often grazes zero, so the plasmon can be many eV wide, and another zero could have counted. Its energy hasn't been tested against measurement."], "values": {"unscreened_plasma_energy_of_free_electrons_eV": 3.78, "least_unscreened_plasma_energy_over_polarisations_eV": 2.64, "polarisation_of_plasmon_and_onset": "in the direction in which the crystal conducts best", "lowest_plasmon_eV": 12.82, "interband_onset_eV": null, "reflectance_percent": {"450 nm": 45, "550 nm": 50, "633 nm": 53, "650 nm": 55}, "permittivity_at_633_nm": {"ε1": -1.9, "ε2": 16}, "interband_ε2": {"0.5 eV": 56, "0.75 eV": 40, "1 eV": 31, "1.25 eV": 26, "1.5 eV": 24, "2 eV": 15, "3 eV": 12, "5 eV": 6.1}, "plasmonic_quality_−ε1/ε2_at_633_nm": 0.12, "colour_CIELAB": {"L*": 76, "a*": 1, "b*": 5, "C*": 5}, "sunlight_absorbed_by_an_opaque_piece_percent": 43, "daylight_through_a_10_nm_film_percent": 30, "width_of_hyperbolic_range_eV": 0.0, "absorption_of_a_small_sphere_in_water_um2_per_um3": {"400 to 700 nm": 18, "700 to 1350 nm": 5.4}, "mean_interband_ε2_from_800_to_2500_nm": 33}, "structure": {"cell": {"a": 14.309, "b": 4.289, "c": 6.664, "beta": 115}, "sites": [["Pd", "4i", 0.0803, 0, 0.4193], ["Pd", "4i", 0.1694, 0, 0.941], ["Pd", "4i", 0.3082, 0, 0.7092], ["Pd", "4i", 0.467, 0, 0.1665], ["As", "2a", 0, 0, 0], ["Te", "4i", 0.3293, 0, 0.334]], "relaxed_in": "r²SCAN", "starting_structure": "a calculated one from the Alexandria database"}, "ground_state": {"method": "r²SCAN", "program": "dft", "energy_above_hull_meV_per_atom": 36, "magnetic_order": "none"}, "notes_on_the_results": {"notes": ["The free electrons' plasma energy is 3.78 eV (4.4 along c, 4.1 along b and 2.6 perpendicular to the bc plane). The plasmon is given for light polarised in the direction in which the crystal conducts best. That polarisation's ε₁ first rises through zero at 4.19 eV, but with an ε₂ of 8.1 that is too damped to count as a plasmon. The lowest zero that is sharp, or has little loss, is the plasmon at 12.82 eV.", "For light polarised in the direction in which the crystal conducts best, the ε₂ of the transitions between bands is already over 1 at 0.3 eV, the lowest energy that is looked at, so no onset is given. A clear window, in which it stays under 1 just above the plasmon, is looked for only where the plasmon lies under 5 eV.", "At 633 nm, by axis, ε is −6.1 + 15i at 21° from c, −2.0 + 15i along b and 2.5 + 17i at 46° from a. Depending on the polarisation, the reflectance runs from 49 to 58%, a contrast of 9 points.", "The absorption of a small sphere of it in water has no strong, clear peak between 0.5 and 5 eV, but rises to 71 μm² per μm³ by 5 eV. The sphere's plasmon needs ε₁ near −3.5 and a small ε₂.", "From 0.56 eV to 3.54 eV, ε₁ is negative for one polarisation and positive for another, and that is the widest of several such stretches. But to count as hyperbolic it has to be larger in size than ε₂ in both, and no such range is 0.05 eV wide. Within that stretch it comes nearest at 0.84 eV, where ε is −21 + 43i along b and 10 + 30i nearly perpendicular to the bc plane."]}, "run_times": {"this_property": ["r²SCAN single point with independent-particle optics (11 atoms, 320 k-points, 80-point k-mesh for the optics, 194 bands, k·p interpolation between the k-points): 62 s on 16 vCPUs (AMD EPYC)."]}}